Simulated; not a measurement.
{"title": "The residual resistivity of amorphous W54Si36C10", "composition, at.%": {"W": 54.3, "Si": 35.7, "C": 10.0}, "series": ["The residual resistivity of amorphous W–Si–C with W:Si about 3:2", "The residual resistivity of amorphous W–Si–C with about 10 at.% C"], "method": "The Kubo–Greenwood formula, summed by our own script on the levels and velocities of plane-wave PAW DFT in VASP 6.6.1, in r²SCAN, PBEsol and LDA, all on structures that PBEsol relaxed at 520 eV on 2×2×2 k-points. Each method has one self-consistent run on each cell, on 8 other inequivalent k-points, at 400 eV, with a Gaussian smearing of 0.1 eV and the PBE PAW datasets C, Si and W. The runs have no spin, and no moments were tried. A periodic cell conducts perfectly by itself, so each one's conductivity, as a mean over directions, was summed with an added scattering rate η of 0.1 to 0.5 eV (a Lorentzian's half width), and fitted to 1/(ρ + aη) + cη. The result is the cells' mean ρ, and the extrapolation is our own. The atoms are at rest, so it leaves out phonons, as well as grain boundaries, surfaces, spin–orbit coupling and localisation beyond the cell.", "structures found by": "Three glasses of 140 atoms in a cube were quenched on the learned potential PET-MAD-XS, which has no spin, with every mass set to 40 u. Each random packing was held at 4200 K for 4 ps, cooled to 1260 K at a fixed volume, in 20 ps, and then further at zero pressure. The learned potential PET-MAD relaxed its atoms, and PBEsol then relaxed those and its volume. That is a far faster quench than any real one, and a deposited film may be less dense, differently ordered, partly crystalline or of several phases.", "our tests": "We haven't tested the size of the glass's cell, or the speed of its quench.", "lab check": "This method missed its lab check on glasses. r²SCAN (or PBEsol, for one with moments) was off by a factor of 1.5 on average, where our limit for passing is 1.35, against the measured resistivities of 14 amorphous alloys of transition metals with Si, Al or N. It was too low for 12 of them, and sevenfold too low for the richest in Si. It also put two of Ti with Si in the wrong order, among three pairs that differ only in composition. All were of two elements, only one had N, and none had Cu, Ru, Rh, Ir, B, C, O or two transition metals.", "results": {"r²SCAN": {"the residual resistivity, in µΩ·cm": 206, "the same from each cell alone, µΩ·cm": [207, 205, 208], "the same from η of 0.2 to 0.6 eV, µΩ·cm": 203, "states at the Fermi level, per eV and atom": 0.43}, "PBEsol": {"the residual resistivity, in µΩ·cm": 196, "the same from each cell alone, µΩ·cm": [197, 194, 197], "the same from η of 0.2 to 0.6 eV, µΩ·cm": 193, "states at the Fermi level, per eV and atom": 0.47}, "LDA": {"the residual resistivity, in µΩ·cm": 194, "the same from each cell alone, µΩ·cm": [195, 193, 194], "the same from η of 0.2 to 0.6 eV, µΩ·cm": 191, "states at the Fermi level, per eV and atom": 0.47}}, "the methods' range, as % of their mean": 6, "each element's rough share of the states at the Fermi level within the atoms' spheres, in r²SCAN, %": {"W": 92, "Si": 6, "C": 2}, "the relaxed cells, in PBEsol": {"density, g/cm³": 13.2, "shortest and typical distance from an atom of the first element to the nearest of the second, Å": {"C–C": [2.74, 3.14], "C–Si": [1.88, 2.62], "C–W": [1.96, 2.06], "Si–Si": [2.33, 2.51], "Si–W": [2.38, 2.48], "W–W": [2.52, 2.72]}}, "the first cell": {"vectors, Å": [[12.496, 0.0, 0.0], [0.0, 12.496, 0.0], [0.0, 0.0, 12.496]], "atoms, Å": [["C", 3.75, 0.2, 5.13], ["C", 8.83, 7.52, 9.91], ["C", 10.89, 9.93, 0.28], ["C", 3.29, 4.15, 8.33], ["C", 7.0, 11.45, 6.74], ["C", 10.74, 10.73, 6.72], ["C", 8.56, 0.38, 8.86], ["C", 4.0, 5.04, 11.31], ["C", 8.28, 10.49, 10.25], ["C", 8.17, 3.46, 8.61], ["C", 6.24, 8.35, 10.69], ["C", 2.01, 11.26, 9.68], ["C", 8.24, 6.33, 0.95], ["C", 1.7, 1.76, 11.04], ["Si", 11.57, 6.22, 8.37], ["Si", 10.23, 4.22, 4.51], ["Si", 6.08, 6.6, 1.68], ["Si", 8.09, 5.18, 5.5], ["Si", 11.07, 4.08, 9.49], ["Si", 6.77, 10.4, 2.16], ["Si", 10.95, 12.2, 1.95], ["Si", 2.28, 7.36, 11.75], ["Si", 10.84, 4.03, 12.12], ["Si", 0.67, 5.97, 5.08], ["Si", 12.22, 8.28, 7.22], ["Si", 5.68, 0.05, 10.91], ["Si", 5.54, 4.84, 5.83], ["Si", 0.18, 10.72, 6.74], ["Si", 8.87, 2.62, 10.85], ["Si", 3.38, 8.4, 7.17], ["Si", 3.55, 6.86, 1.35], ["Si", 4.11, 9.11, 4.93], ["Si", 0.18, 6.09, 11.46], ["Si", 0.78, 4.32, 8.51], ["Si", 9.91, 2.37, 5.98], ["Si", 1.2, 10.8, 11.35], ["Si", 2.36, 11.98, 0.97], ["Si", 2.38, 8.01, 3.18], ["Si", 2.82, 1.52, 6.55], ["Si", 6.71, 0.68, 4.73], ["Si", 9.69, 0.02, 4.68], ["Si", 2.6, 3.02, 3.92], ["Si", 11.8, 2.0, 1.89], ["Si", 11.68, 9.47, 9.4], ["Si", 4.42, 5.07, 3.71], ["Si", 4.52, 1.16, 9.05], ["Si", 9.05, 7.69, 3.92], ["Si", 4.39, 1.16, 0.52], ["Si", 11.8, 12.29, 9.17], ["Si", 0.92, 0.28, 2.76], ["Si", 11.15, 1.62, 10.8], ["Si", 7.99, 2.72, 1.63], ["Si", 8.41, 0.32, 2.59], ["Si", 5.54, 7.41, 6.33], ["Si", 4.0, 10.28, 11.32], ["Si", 6.39, 3.97, 3.1], ["Si", 6.81, 6.37, 8.19], ["Si", 0.02, 4.8, 1.29], ["Si", 6.85, 9.27, 4.52], ["Si", 7.0, 12.49, 0.55], ["Si", 0.55, 2.12, 5.48], ["Si", 12.44, 2.02, 8.19], ["Si", 2.68, 7.53, 9.38], ["Si", 0.12, 8.7, 3.46], ["W", 5.14, 11.28, 4.06], ["W", 10.59, 8.86, 2.03], ["W", 2.52, 10.57, 3.25], ["W", 5.54, 4.9, 0.03], ["W", 2.52, 9.35, 0.73], ["W", 3.04, 0.19, 10.95], ["W", 9.06, 10.96, 0.8], ["W", 2.45, 5.23, 10.04], ["W", 5.23, 6.47, 10.24], ["W", 5.76, 9.88, 6.84], ["W", 2.31, 2.43, 9.03], ["W", 4.76, 8.89, 9.25], ["W", 8.94, 10.39, 3.53], ["W", 6.49, 6.68, 4.14], ["W", 3.23, 10.95, 6.34], ["W", 8.01, 7.71, 6.39], ["W", 5.34, 0.28, 6.71], ["W", 9.87, 8.05, 8.21], ["W", 8.48, 0.04, 10.94], ["W", 0.11, 3.7, 3.62], ["W", 1.49, 12.49, 8.12], ["W", 4.87, 8.66, 2.64], ["W", 8.69, 10.27, 6.43], ["W", 3.42, 2.9, 11.65], ["W", 7.48, 8.87, 9.07], ["W", 4.15, 5.91, 7.78], ["W", 6.52, 2.39, 12.05], ["W", 7.66, 7.08, 11.57], ["W", 11.12, 11.55, 11.48], ["W", 1.62, 9.57, 8.49], ["W", 4.77, 2.96, 7.35], ["W", 7.36, 3.08, 6.72], ["W", 1.52, 9.02, 5.47], ["W", 11.9, 11.11, 3.96], ["W", 0.58, 3.44, 11.15], ["W", 1.38, 6.51, 7.43], ["W", 3.97, 11.24, 8.82], ["W", 8.45, 4.52, 12.44], ["W", 9.7, 10.99, 8.78], ["W", 9.88, 2.13, 8.54], ["W", 5.99, 1.26, 2.43], ["W", 3.38, 0.73, 3.11], ["W", 9.65, 9.1, 11.18], ["W", 4.97, 2.55, 4.74], ["W", 0.43, 0.72, 12.46], ["W", 11.72, 3.99, 6.64], ["W", 0.25, 10.52, 1.36], ["W", 0.66, 7.3, 1.39], ["W", 4.94, 3.76, 9.83], ["W", 6.86, 11.51, 8.87], ["W", 9.79, 1.37, 0.47], ["W", 11.3, 0.34, 6.63], ["W", 3.29, 6.72, 5.16], ["W", 8.38, 5.44, 2.79], ["W", 10.55, 6.33, 5.89], ["W", 11.31, 6.36, 3.34], ["W", 12.33, 8.67, 11.72], ["W", 10.78, 9.02, 5.29], ["W", 6.98, 1.87, 9.21], ["W", 8.24, 2.53, 4.15], ["W", 1.44, 12.33, 5.19], ["W", 9.12, 5.07, 7.86], ["W", 7.95, 8.32, 1.48], ["W", 5.09, 8.32, 12.42], ["W", 4.27, 3.39, 1.87], ["W", 10.34, 6.53, 0.73], ["W", 4.7, 11.24, 1.19], ["W", 8.28, 0.54, 6.82], ["W", 2.36, 5.02, 0.29], ["W", 2.27, 4.05, 6.25], ["W", 1.7, 2.57, 1.61], ["W", 10.3, 3.88, 2.08], ["W", 7.35, 4.64, 10.11], ["W", 6.96, 10.17, 11.82], ["W", 2.01, 5.39, 2.97], ["W", 10.25, 6.22, 10.54]]}, "run_times": ["melting and quenching, on the learned potential PET-MAD-XS, 3 runs (140 atoms): 1,097 to 1,450 s each on 4 vCPUs (AMD EPYC).", "relaxations with the learned potential PET-MAD, and not DFT, 3 runs (140 atoms): 43 to 66 s each on 4 vCPUs (AMD EPYC).", "PBEsol relaxation, in VASP, 5 runs (140 atoms): 687 to 2,314 s each on 32 vCPUs (AMD EPYC, Intel Xeon).", "r²SCAN single point with optical matrix elements, in VASP, 3 runs (140 atoms): 851 to 1,314 s each on 32 vCPUs (AMD EPYC).", "PBEsol single point with optical matrix elements, in VASP, 3 runs (140 atoms): 625 to 642 s each on 32 vCPUs (AMD EPYC).", "LDA single point with optical matrix elements, in VASP, 3 runs (140 atoms): 474 to 757 s each on 32 vCPUs (AMD EPYC, Intel Xeon)."]}